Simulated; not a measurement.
{"formula": "Mg2Mn3CrS8", "space_group": "C2/m", "property": "electric field gradients and quadrupole couplings", "method": {"name": "r²SCAN", "program": "dft", "known_error": "In our tests on 74 crystals, none a known magnet or with a U, 83 quadrupole couplings lay typically 10% from the measured ones, but small ones can be far off, and in four salts with nearly degenerate d orbitals Fe's Mössbauer splittings were mostly 1.6 to 3 times too large."}, "notes": ["The gradients are for atoms at rest. Vzz is the tensor's principal value of largest size. A coupling is the size of eQVzz/h, for the isotope's tabulated quadrupole moment Q (Stone, IAEA, INDC(NDS)-0833, 2021). A site's number counts its element's sites in the structure's order.", "The gradients are those of the magnetic state, whose order, uneven filling of the orbitals or slight distortion can give a site a gradient or an asymmetry that the structure's symmetry forbids. Where it makes a site's atoms differ, the largest is given. An NQR line leaves out the hyperfine field of that order, which would split it.", "The remaining notes are on the crystal's structure and ground state.", "Without a U, r²SCAN can turn an insulating sulfide or selenide with moments into a metal, as r²SCAN did GaV₄S₈ in our tests, though most such metals had no gap in HSE06 either.", "r²SCAN can give a metal moments that are too large, or that the real one lacks, and can choose the wrong order."], "caution": "Some of these results are doubtful; see the notes after them.", "structure": {"cell": {"a": 12.225, "b": 7.404, "c": 7.426, "beta": 127.06}, "sites": [["Mg", "4i", 0.3752, 0, 0.1251], ["Mn", "2a", 0, 0, 0], ["Mn", "4f", 0.25, 0.25, 0.5], ["Cr", "2c", 0, 0, 0.5], ["S", "4i", 0.2388, 0, 0.2609], ["S", "4i", 0.2463, 0, 0.7179], ["S", "8j", 0.0078, 0.2217, 0.2663]], "relaxed_in": "r²SCAN", "starting_structure": "a calculated one from the Materials Project"}, "values": {"sites": {"Mg": {"Vzz_1e21_V_per_m2": 0.52, "asymmetry": 0.32, "isotope": "25Mg", "quadrupole_coupling_size_MHz": 2.51, "highest_NQR_line_MHz": 0.738}, "Mn1": {"Vzz_1e21_V_per_m2": 1.13, "asymmetry": 0.8, "Vzz_axis": "at 14° to its shortest bond (to S)", "isotope": "55Mn", "quadrupole_coupling_size_MHz": 8.99, "highest_NQR_line_MHz": 2.46}, "Mn2": {"Vzz_1e21_V_per_m2": 1.64, "asymmetry": 0.7, "Vzz_axis": "towards a neighbouring S", "isotope": "55Mn", "quadrupole_coupling_size_MHz": 13.1, "highest_NQR_line_MHz": 3.64}, "Cr": {"Vzz_1e21_V_per_m2": -1.56, "asymmetry": 0.18, "isotope": "53Cr", "quadrupole_coupling_size_MHz": 5.66, "highest_NQR_line_MHz": 2.84}, "S1": {"Vzz_1e21_V_per_m2": -2.76, "asymmetry": 0.73, "isotope": "33S", "quadrupole_coupling_size_MHz": 4.63, "highest_NQR_line_MHz": 2.51}, "S2": {"Vzz_1e21_V_per_m2": 2.43, "asymmetry": 0.36, "isotope": "33S", "quadrupole_coupling_size_MHz": 4.07, "highest_NQR_line_MHz": 2.08}, "S3": {"Vzz_1e21_V_per_m2": 2.61, "asymmetry": 0.76, "isotope": "33S", "quadrupole_coupling_size_MHz": 4.38, "highest_NQR_line_MHz": 2.4}}}, "ground_state": {"method": "r²SCAN", "program": "dft", "energy_above_hull_meV_per_atom": 56, "magnetic_order": "ferrimagnetic", "kind_of_order_is_decided_in_this_method": false}, "notes_on_the_results": {"notes": ["By Löwdin's projections, Mn1's d orbitals hold 5.32 electrons, and dxy + dx²−y² − (dxz + dyz)/2 − dz² is +0.16, with z along the axis of Vzz; Mn2's d orbitals hold 5.31 electrons, and dxy + dx²−y² − (dxz + dyz)/2 − dz² is +0.14, with z along the axis of Vzz. These counts move charge from anions to cations, so they compare only between sites with like neighbours, and to about 0.03 electron. A positive imbalance makes Vzz more positive, but uneven p orbitals, which aren't counted, often outweigh it.", "At Mg, Cr, S1, S2 and S3, a coarser mesh of k-points may change the gradient by up to a quarter, or by 0.04 × 10²¹ V/m² where it is small.", "Where the asymmetry is near 1, Vzz's sign and axis say little.", "The remaining notes are on the crystal's structure and ground state.", "The crystal's relaxation began in space group R-3m with 14 atoms in the primitive cell, and didn't keep that symmetry.", "The magnetic order is undecided, since the runs disagree on how the lowest states rank.", "Against the structure on which the magnetic orders were first compared, the lowest one's relaxation strains the crystal by up to 5.1% and shifts atoms by up to 0.13 Å."]}, "run_times": {"this_property": ["r²SCAN single point with electric field gradients, 2 runs (14 atoms, spin-polarised): 49 s (7×7×7 k-mesh) and 97 s (9×9×9 k-mesh) on 16 vCPUs (AMD EPYC).", "r²SCAN single point (14 atoms, 7×7×7 k-mesh, spin-polarised): 61 s on 16 vCPUs (AMD EPYC).", "Together these used 55 vCPU-minutes."]}}